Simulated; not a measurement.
{"formula": "LaCoGe", "space_group": "P4/nmm", "property": "altermagnetism and spin splitting", "method": {"name": "r²SCAN", "program": "dft", "known_error": "Its classing of a given order agreed with a second analysis for all 137 antiferromagnets in our tests, so it is as sure as the calculated order and structure."}, "notes": ["The remaining notes are on the crystal's structure and ground state.", "r²SCAN puts the magnetic metals Cr, Fe and Co too low in energy beside many of their compounds, so one that has been made can seem unstable, most of all where that element is among its competing phases.", "r²SCAN can give a metal moments that are too large, or that the real one lacks, and can choose the wrong order."], "caution": "The crystal's structure or ground state is in some doubt; see the notes after the results.", "values": {"is_altermagnet": false, "largest_spin_moment_within_a_sphere_μB": 1.48}, "structure": {"origin_choice": 2, "cell": {"a": 4.319, "c": 6.805}, "sites": [["La", "2c", 0.25, 0.25, 0.3038], ["Co", "2a", 0.75, 0.25, 0], ["Ge", "2c", 0.25, 0.25, 0.8192]], "relaxed_in": "r²SCAN", "starting_structure": "a measured one from the Crystallography Open Database"}, "ground_state": {"method": "r²SCAN", "program": "dft", "energy_above_hull_meV_per_atom": 37, "magnetic_order": "antiferromagnetic"}, "notes_on_the_results": {"notes": ["In the calculated order, spins are opposed in 1/4 of the Co–Co pairs at 3.05 Å and in half at 4.32 Å. The real crystal's pattern can be another.", "It isn't an altermagnet, since a translation takes one spin's atoms to the other's, which makes the two spins' bands the same at every k-point. None of the orders that were searched is one.", "The remaining notes are on the crystal's structure and ground state.", "In its magnetic order, a distortion shifts atoms by up to 0.05 Å, which is averaged out in the structure that is given."]}}